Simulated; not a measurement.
{"formula": "ZrPtGa", "space_group": "P-62m", "property": "pair of antisites", "of": {"defect": "two of Ga, Pt and Zr on each other's sites", "charge": 0}, "method": {"name": "r²SCAN supercell, relaxed in a fixed cell", "program": "dft", "known_error": "It wasn't checked against measurement; in our tests larger cells changed it by up to 0.52 eV, and may change it by more where the two atoms aren't neighbours or leave their sites."}, "notes": ["An element's sites are numbered in the order in which the structure lists them.", "The values leave out spin–orbit coupling.", "The remaining notes are on the crystal's structure and ground state.", "A real form can lie above another if it is made at high pressure or temperature. DFT can also misrank two forms, as r²SCAN puts rutile above anatase, and hcp Co above bcc."], "structure": {"cell": {"a": 7.128, "c": 3.599}, "sites": [["Zr", "3f", 0.3964, 0, 0], ["Pt", "1a", 0, 0, 0], ["Pt", "2d", "1/3", "2/3", 0.5], ["Ga", "3g", 0.7358, 0, 0.5]], "relaxed_in": "r²SCAN", "starting_structure": "a calculated one from the Materials Project"}, "values": {"energy_to_exchange_two_nearby_atoms_eV": null}, "ground_state": {"method": "r²SCAN", "program": "dft", "energy_above_hull_meV_per_atom": 9, "magnetic_order": "none"}, "notes_on_the_results": {"notes": ["Its energy isn't settled. The crystal itself has a lower form, into which the defect lets it relax. With both atoms back on their own sites, the supercell of 54 atoms relaxes to 8 meV per atom under the crystal, or 0.45 eV in all. There Pt has moved furthest, by 0.22 Å, and to within 0.1 Å the space group is P-62c. In a metal, so small a gain may come from the sampling of k-points. In a supercell of 54 atoms that repeats every 10.1 Å, the calculation gave 1.18 eV for the exchange of Ga–Pt2 (2.66 Å). The swap is set against the supercell relaxed without it, which lies 0.45 eV under the undistorted crystal. A lone swap's energy in this crystal may be very different, so nothing here counts as a value. A learned potential (PET-OMat) finds the crystal itself ready to distort, as DFT does, so DFT started from the undistorted crystal. Other minima weren't looked for, and one may be lower.", "The remaining notes are on the crystal's structure and ground state.", "The crystal lies 9 meV per atom above another structure of this formula, one from the Materials Project in space group P-62c."]}, "run_times": {"this_property": ["The learned potential PET-OMat, relaxations of a supercell with an antisite pair (54 atoms, 6 defect positions): 22 s on 16 vCPUs (AMD EPYC).", "r²SCAN relaxation in a fixed cell, 7 runs (54 atoms, 3×3×3 k-mesh): from 2.0 min (5 steps) to 4.6 min (11 steps) on 16 vCPUs (Intel Xeon), summing to 21 min.", "r²SCAN single point, 15 runs: from 55 s (9 atoms, 1,050 k-points) to 10 min (54 atoms, 175 k-points) on 16 vCPUs (Intel Xeon), summing to 61 min.", "r²SCAN single point (9 atoms, 162 k-points): 15 s on 4 vCPUs (Intel Xeon).", "Together these used 22 vCPU-hours.", "Its runs, timed or not, include those on the perfect crystal."]}}